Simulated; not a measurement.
{"formula": "Ti6Co5Cu", "space_group": "Immm", "property": "relaxed structure and formation energy", "method": {"name": "r²SCAN", "program": "dft", "known_error": "On magnetic metals in our tests, it missed measured formation enthalpies by 0.08 eV per atom and volumes by 2% on average. Its competing phases and elements may have used any of our builds. Put on one zero, their energies agreed within 0.13 meV per atom in nine of ten, but about one magnetic run in fifty ended in another state."}, "notes": ["A learned potential took the relaxation's first steps, and DFT finished it. No distortion of lower symmetry was looked for, except any that an order of spins or orbitals brings, so the crystal may be unstable against one.", "The hull is built from a list of measured and predicted phases of these elements, in the same method. Most of those were relaxed by a learned potential and then loosely by DFT, which in a few left the potential's cell as it was.", "In our tests the cohesive energies of 22 transition metals missed by 0.4 eV per atom on average, and a compound carries its elements' errors in proportion.", "The states at the Fermi level are averaged over about 0.1 eV.", "A label such as Ti1 counts that element's sites, in the structure's order.", "The formation energy is relative to ω-Ti (lower in r²SCAN than its usual form), ferromagnetic fcc Co (lower in r²SCAN than its usual form) and fcc Cu.", "Our list of phases has no other structure of this formula, so none was compared.", "r²SCAN puts the magnetic metals Cr, Fe and Co too low in energy beside many of their compounds, so one that has been made can seem unstable, most of all where that element is among its competing phases. In our tests, the formation energies of CoSb, Co₂P, Zr₂Co, HfCo₂, FeGe, FeSi and Cr₃Si lay about 0.1 to 0.2 eV per atom above measured ones, but those of Pt's alloys with Cr or Fe (CrPt₃, FePt, FePt₃ and Fe₃Pt) lay about as far below.", "r²SCAN can give a metal moments that are too large, or that the real one lacks, and can choose the wrong order."], "structure": {"cell": {"a": 4.248, "b": 6.001, "c": 12.742}, "sites": [["Ti", "4g", 0, 0.2469, 0], ["Ti", "8l", 0, 0.2512, 0.3321], ["Co", "2b", 0, 0.5, 0.5], ["Co", "4i", 0, 0, 0.1668], ["Co", "4j", 0.5, 0, 0.334], ["Cu", "2c", 0.5, 0.5, 0]], "relaxed_in": "r²SCAN", "before_relaxation": {"source": "a calculated one from the Alexandria database", "space_group": "Immm", "cell": {"a": 4.211, "b": 6.053, "c": 12.644}, "sites": [["Ti", "4g", 0, 0.2456, 0], ["Ti", "8l", 0, 0.2517, 0.3317], ["Co", "2b", 0, 0.5, 0.5], ["Co", "4i", 0, 0, 0.1675], ["Co", "4j", 0.5, 0, 0.3329], ["Cu", "2c", 0.5, 0.5, 0]]}}, "values": {"formation_energy_eV_per_atom": -0.337, "energy_above_hull_meV_per_atom": 27, "cohesive_energy_eV_per_atom": 4.97, "band_gap_eV": 0.0, "states_at_fermi_level_per_eV_per_atom": 0.64, "unenhanced_sommerfeld_coefficient_mJ_per_K2_per_mol_of_atoms": 1.5, "density_g_per_cm3": 6.6, "volume_Å3_per_atom": 13.54, "magnetic_order": "ferromagnetic", "kind_of_order_is_decided_in_this_method": true, "net_moment_μB_per_formula_unit": 3.54, "dimensions_of_bonding": 3, "is_polar": false, "nearest_neighbours_Å": {"Ti–Co": 2.59, "Ti–Cu": 2.61}, "neighbours": {"Ti1": "6 Co (4 at 2.59 and 2 at 2.60 Å), 2 Cu at 2.61 Å and 6 Ti (1 at 2.96, 4 at 3.02 and 1 at 3.04 Å)", "Ti2": "7 Co (2 at 2.59, 4 at 2.60 and 1 at 2.61 Å), 1 Cu at 2.62 Å and 6 Ti at 2.98 to 3.02 Å", "Co1": "8 Ti (4 at 2.59 and 4 at 2.61 Å), 2 Cu at 3.00 Å and 4 Co at 3.00 Å", "Co2": "8 Ti (4 at 2.59 and 4 at 2.60 Å) and 6 Co (4 at 3.00 and 2 at 3.01 Å)", "Co3": "8 Ti (2 at 2.59 and 6 at 2.60 Å), 2 Cu at 3.00 Å and 4 Co (2 at 3.00 and 2 at 3.01 Å)", "Cu": "8 Ti (4 at 2.61 and 4 at 2.62 Å) and 6 Co at 3.00 Å"}, "lowest_mixture_of_other_formulas": [{"formula": "TiCo", "space_group": "Pm-3m", "share_of_atoms": 0.833, "formation_energy_eV_per_atom": -0.408, "structure_is_from": "the Materials Project"}, {"formula": "TiCu", "space_group": "P4/nmm", "share_of_atoms": 0.167, "formation_energy_eV_per_atom": -0.143, "structure_is_from": "the Materials Project"}], "energy_above_that_mixture_meV_per_atom": 27}, "notes_on_the_results": {"notes": ["The relaxed crystal is itself among the listed phases, one from Alexandria."]}, "run_times": {"relaxation_and_ground_state": ["The learned potential PET-OMat, first guess at the structure, which DFT may not use (12 atoms): 7 s on 4 vCPUs (AMD EPYC).", "r²SCAN single point, 2 runs (12 atoms, spin-polarised): 36 s (64 k-points) and 69 s (243 k-points, light settings) on 4 vCPUs (AMD EPYC).", "r²SCAN relaxation, 4 runs (spin-polarised): from 20 s (12 atoms, 243 k-points, 5 steps) to 2.7 min (48 atoms, 81 k-points, 5 steps) on 16 vCPUs (AMD EPYC), summing to 4.9 min.", "r²SCAN single point, 7 runs (12 atoms, 243 k-points, light settings): from 11 s to 45 s (spin-polarised) on 4 vCPUs (AMD EPYC), summing to 3.8 min.", "r²SCAN single point, 25 runs (spin-polarised): from 11 s (12 atoms, 320 k-points, light settings) to 1.8 min (48 atoms, 128 k-points) on 16 vCPUs, summing to 19 min.", "r²SCAN single point with band energies (12 atoms, 512 k-points, bands at 210 k-points, spin-polarised): 39 s on 16 vCPUs (AMD EPYC).", "Together these used 7.0 vCPU-hours."]}}